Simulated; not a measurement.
{"formula": "Th2Se5", "space_group": "Pbcn", "property": "the band gap in the modified Becke–Johnson potential, a semilocal stand-in for a hybrid", "method": {"name": "the mBJ potential, starting from the crystal as relaxed in r²SCAN", "program": "VASP 6.6.1", "run_in": "mBJ", "in_general": "Tran and Blaha's potential (2009) is made for gaps. It is self-consistent on the ground state's structure and magnetic order, without spin–orbit coupling. In our tests against measured gaps, it erred by 0.2 eV without bias for 29 common s–p semiconductors, where r²SCAN was 0.55 too low. mBJ averaged 0.7 too low for wide-gap insulators, 0.4 for empty d shells and 1.3 for copper(I). Open d shells can be far off. VASP gives the potential and its levels, and our own scripts find the band edges.", "caveats": ["The authors of mBJ fitted its two parameters to the measured band gaps of 23 solids, and this crystal may have been among them."]}, "structure": {"cell": {"a": 8.029, "b": 10.722, "c": 8.041}, "sites": [["Th", "8d", 0.262, 0.1471, -0.0129], ["Se", "4c", 0, 0.7496, 0.25], ["Se", "8d", 0.11, 0.1021, 0.3596], ["Se", "8d", 0.1325, 0.3927, 0.1162]], "relaxed_in": "r²SCAN", "starting_structure": "a measured one from the Crystallography Open Database"}, "values": {"band_gap_in_mBJ_in_eV": 1.02, "excess_of_the_least_direct_gap_over_the_band_gap_in_mBJ_in_eV": 0.04}, "notes_on_the_results": {"notes": ["Band gap in mBJ, by VASP, on the structure that r²SCAN gave: 1.02 eV, indirect, from a point near k = (0.43, 0.49, 0.08) to the zone-boundary point k = (0, 0, 0.5). The least direct gap is 1.06 eV, at a point near k = (0.43, 0, 0.08). Here k is in the reciprocal axes of the conventional cell.", "The potential's strength c, which follows from the cell's mean of |∇ρ|/ρ, is 1.22. Becke and Johnson's own potential has c = 1.", "Band gap in r²SCAN itself, by our DFT code in the ground state: 1.04 eV, indirect, from a point near k = (0.43, 0.49, 0.08) to a point near k = (0.43, 0, 0.08)."]}, "run_times": {"this_calculation": ["VASP, mBJ ground state and band-edge search (28 atoms, 3×3×3 k-mesh): 67 min on 16 vCPUs (AMD EPYC)."]}}